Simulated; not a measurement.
{"formula": "Tl3VS4", "space_group": "I-43m", "property": "relaxed structure and ground state", "method": {"name": "PBE+D3", "program": "dft", "in_general": "The crystal is relaxed with density functional theory in a plane-wave PAW code, using PBE+D3, with spin. That is PBE, a GGA functional, with the D3(BJ) correction for dispersion forces. DFT starts from a learned potential's guess (PET-MAD or PET-OMat) where that lies near the starting structure, and from the starting structure too where the guess goes far. A few collinear magnetic orders are tried wherever a moment survives, and the relaxation keeps the starting symmetry unless such an order lowers it. All this is at 0 K, for perfectly ordered crystals, without zero-point energy, spin–orbit coupling or a Hubbard U.", "caveats": ["Spin–orbit coupling, which is left out, may narrow this gap. In our tests on 202 insulators with thallium, pooled over methods from PBE and r²SCAN to hybrids and G₀W₀, it took 0.15 eV off the gap in the median, and up to 1.0."]}, "structure": {"cell": {"a": 7.5}, "sites": [["Tl", "6b", 0, 0.5, 0.5], ["V", "2a", 0, 0, 0], ["S", "8c", 0.1663, 0.1663, 0.1663]], "relaxed_in": "PBE+D3", "starting_structure": "a measured one from the Crystallography Open Database", "before_relaxation": {"space_group": "I-43m", "cell": {"a": 7.504}, "sites": [["Tl", "6b", 0, 0.5, 0.5], ["V", "2a", 0, 0, 0], ["S", "8c", 0.167, 0.167, 0.167]]}}, "values": {"volume_Å3_per_atom": 26.36, "density_g_per_cm3": 6.24, "formation_energy_eV_per_atom": -0.607, "band_gap_eV": 1.89, "least_direct_gap_eV": 1.89, "magnetic_order": "none"}, "measured": ["Measured at an unlisted temperature: a = 7.504 Å (Comptes Rendus Hebdomadaires des Seances de l'Academie des Sciences, Serie C, Sciences Chimiques 287, 47, 1978; COD 1530958). The relaxed volume is 0.2% smaller. In the measured cell, the relaxed fractional coordinates put every atom within 0.01 Å of its measured place."], "notes_on_the_results": {"notes": ["Relaxed Tl₃VS₄: space group I-43m, 8 atoms in the primitive cell, 26.36 Å³ per atom, 6.24 g/cm³", "Neighbours: Tl has 4 S at 3.06 Å, 4 Tl at 3.75 Å and 2 V at 3.75 Å. V has 4 S at 2.16 Å [VS₄ tetrahedron]. S has 1 V at 2.16 Å and 3 Tl at 3.06 Å.", "Formation energy: −0.607 eV per atom, from hcp Tl (space group P6_3/mmc), bcc V (space group Im-3m) and orthorhombic S₈ (space group Fddd).", "Magnetism: no moments survive from a start with parallel spins.", "Band gap (PBE+D3): 1.89 eV, direct, at N. Spin–orbit coupling, which is left out, may narrow this gap. In our tests on 202 insulators with thallium, pooled over methods from PBE and r²SCAN to hybrids and G₀W₀, it took 0.15 eV off the gap in the median, and up to 1.0."]}, "run_times": {"this_calculation": ["PBE+D3 single point (8 atoms, 4×4×4 k-mesh, spin-polarised): 9 s on 4 vCPUs (AMD EPYC).", "PBE+D3 relaxation, 2 runs (8 atoms): 6 s (4×4×4 k-mesh, 5 steps) and 7 s (6×6×6 k-mesh, 3 steps) on 4 vCPUs (AMD EPYC).", "PBE+D3 single point with band energies, 2 runs (8 atoms, 4×4×4 k-mesh): 5 s (bands at 16 k-points) and 6 s (bands at 32 k-points) on 4 vCPUs (AMD EPYC).", "s-dftd3, D3 dispersion energies at several volumes (8 atoms): 1 s on 4 vCPUs (AMD EPYC).", "Together these used 2.3 vCPU-minutes."]}}